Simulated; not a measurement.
{"formula": "Au9InBi2", "space_group": "P-1", "property": "electric field gradients and quadrupole couplings", "method": {"name": "r²SCAN", "program": "dft", "known_error": "These runs use's own PAW data, which differ from the ground state's."}, "notes": ["Spin–orbit coupling is left out, which can move the gradients at and beside Au, In and Bi. In our tests it moved some heavy elements' by next to nothing, and Bi's in Bi₂Se₃ by over half."], "caution": "Some of these results are doubtful; see the notes after them.", "structure": {"cell": {"a": 5.598, "b": 5.346, "c": 8.573, "alpha": 99.76, "beta": 92.26, "gamma": 100.07}, "sites": [["Au", "1a", 0, 0, 0], ["Au", "2i", 0.2826, 0.9263, 0.2889], ["Au", "2i", 0.1491, 0.4662, 0.8657], ["Au", "2i", 0.3392, 0.4243, 0.171], ["Au", "2i", 0.3594, 0.3049, 0.5708], ["In", "1d", 0.5, 0, 0], ["Bi", "2i", 0.1241, 0.7802, 0.6144]], "relaxed_in": "r²SCAN", "starting_structure": "a calculated one from the Alexandria database"}, "values": {"sites": {"Au1": {"Vzz_1e21_V_per_m2": 15.6, "asymmetry": 0.98, "isotope": "197Au", "quadrupole_coupling_size_MHz": 206, "highest_NQR_line_MHz": 118}, "Au2": {"Vzz_1e21_V_per_m2": 14.5, "asymmetry": 0.64, "isotope": "197Au", "quadrupole_coupling_size_MHz": 192, "highest_NQR_line_MHz": 102}, "Au3": {"Vzz_1e21_V_per_m2": -10.3, "asymmetry": 0.85, "isotope": "197Au", "quadrupole_coupling_size_MHz": 137, "highest_NQR_line_MHz": 76.2}, "Au4": {"Vzz_1e21_V_per_m2": -15.3, "asymmetry": 0.97, "isotope": "197Au", "quadrupole_coupling_size_MHz": 202, "highest_NQR_line_MHz": 116}, "Au5": {"Vzz_1e21_V_per_m2": -13.1, "asymmetry": 0.29, "isotope": "197Au", "quadrupole_coupling_size_MHz": 173, "highest_NQR_line_MHz": 87.6}, "In": {"Vzz_1e21_V_per_m2": -18.3, "asymmetry": 0.37, "isotope": "115In", "quadrupole_coupling_size_MHz": 343, "highest_NQR_line_MHz": 56.5}, "Bi": {"Vzz_1e21_V_per_m2": 13.5, "asymmetry": 0.23, "Vzz_axis": "at 71° to its shortest bond (to Au)", "isotope": "209Bi", "quadrupole_coupling_size_MHz": 138, "highest_NQR_line_MHz": 22.9}}}, "ground_state": {"method": "r²SCAN", "program": "dft", "energy_above_hull_meV_per_atom": 57, "magnetic_order": "none"}, "notes_on_the_results": {"notes": ["The gradients are for atoms at rest. Vzz is the tensor's principal value of largest size. A coupling is the size of eQVzz/h, for the isotope's tabulated quadrupole moment Q (Stone, IAEA, INDC(NDS)-0833, 2021, and for Bi arXiv:2503.19488). A site's number counts its element's sites in the structure's order.", "By Löwdin's projections in the DFT code, Bi's p orbital along the axis of Vzz holds 1.09 electrons, and the two across it 1.06 each on average. These counts move charge from anions to cations, so they compare only between sites with like neighbours, and to about 0.03 electron. In our tests an imbalance of under 0.2 electron followed the gradient poorly.", "The gradient at Au1, Au2, Au3, Au4 and Au5 is less sure than the known error says. Those of linear gold(I) were 11 to 38% too small, and those of square-planar gold(III) up to 1.9 mm/s off, most of all where the measured one is near zero.", "At Au1, Au2, Au3, Au4, Au5 and In, a coarser mesh of k-points may change the gradient by up to a quarter, or by 0.04 × 10²¹ V/m² where it is small.", "Where the asymmetry is near 1, Vzz's sign and axis say little.", "The remaining notes are on the crystal's structure and ground state.", "The crystal's relaxation moved far from the starting structure."]}, "run_times": {"this_property": ["r²SCAN single point with electric field gradients (12 atoms, 840 k-points): 2.0 min on 16 vCPUs (Intel Xeon).", "r²SCAN single point with electric field gradients on a coarser k-mesh as a check (12 atoms, 378 k-points): 54 s on 16 vCPUs (Intel Xeon).", "r²SCAN single point (12 atoms, 378 k-points): 36 s on 16 vCPUs (AMD EPYC).", "Together these used 57 vCPU-minutes."]}}